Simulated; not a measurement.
{"formula": "BaCa4Pd5", "space_group": "P4/mmm", "property": "optical response and colour of a metal", "method": {"name": "r²SCAN", "program": "dft", "known_error": "In our tests on 21 metals, its reflectance near 633 nm missed the measured one by 4 percentage points in the median, but by 19 to 28 in copper, TiN and AuAl₂, and in an earlier test by 38 in VN."}, "notes": ["The spectrum is that of independent particles, without local fields or spin–orbit coupling. The free electrons' damping isn't calculated, but taken as 0.1 eV. The transitions between bands are smeared by 0.1 eV, and their lifetimes, which would smooth peaks and dips, are left out.", "A reflectance is a flat surface's at normal incidence, and the colour is that of its mirror reflection in daylight. They and ε are means over polarisations. The film is free-standing and has that mean ε, and the sunlight is AM1.5G. The sphere is far smaller than the wavelength, and a value for a range is a mean over photon energy.", "The lowest plasmon is taken as the first energy at which ε₁ rises through zero with an ε₂ under 2, or under 5 if that zero is sharp. The strongest peak of energy loss can lie far higher. Over 8 eV ε₁ often grazes zero, so the plasmon can be many eV wide, and another zero could have counted. Its energy hasn't been tested against measurement."], "values": {"unscreened_plasma_energy_of_free_electrons_eV": 3.28, "polarisation_of_plasmon_and_onset": "none, as they are those of the mean ε", "lowest_plasmon_eV": 9.36, "interband_onset_eV": null, "reflectance_percent": {"450 nm": 46, "550 nm": 64, "633 nm": 68, "650 nm": 69}, "permittivity_at_633_nm": {"ε1": -10, "ε2": 10}, "interband_ε2": {"0.5 eV": 45, "0.75 eV": 38, "1 eV": 45, "1.25 eV": 37, "1.5 eV": 26, "2 eV": 9.8, "3 eV": 6.1, "5 eV": 3.9}, "plasmonic_quality_−ε1/ε2_at_633_nm": 0.98, "colour_CIELAB": {"L*": 83, "a*": -1, "b*": 16, "C*": 16}, "sunlight_absorbed_by_an_opaque_piece_percent": 36, "daylight_through_a_10_nm_film_percent": 42, "width_of_hyperbolic_range_eV": 0.0, "absorption_of_a_small_sphere_in_water_um2_per_um3": {"400 to 700 nm": 33, "700 to 1350 nm": 4.4}, "mean_interband_ε2_from_800_to_2500_nm": 39}, "structure": {"cell": {"a": 3.575, "c": 17.864}, "sites": [["Ba", "1a", 0, 0, 0], ["Ca", "2g", 0, 0, 0.211], ["Ca", "2g", 0, 0, 0.4036], ["Pd", "1d", 0.5, 0.5, 0.5], ["Pd", "2h", 0.5, 0.5, 0.1239], ["Pd", "2h", 0.5, 0.5, 0.3077]], "relaxed_in": "r²SCAN", "starting_structure": "a calculated one from the Alexandria database"}, "ground_state": {"method": "r²SCAN", "program": "dft", "energy_above_hull_meV_per_atom": 39, "magnetic_order": "none"}, "notes_on_the_results": {"notes": ["The free electrons' plasma energy is 3.28 eV (3.2 across c and 3.4 along c). The mean ε₁ first rises through zero at 0.75 eV, but with an ε₂ of 41 that is too damped to count as a plasmon. The lowest zero that is sharp, or has little loss, is the plasmon at 9.36 eV.", "Up to 8 eV, the mean ε₂ of the transitions between bands has a local peak of 5.6 at 6.0 eV. It is already over 1 at 0.3 eV, the lowest energy that is looked at, so no onset is given. A clear window, in which it stays under 1 just above the plasmon, is looked for only where the plasmon lies under 5 eV.", "At 633 nm, by axis, ε is −8.2 + 12i across c and −14 + 7.7i along c. Depending on the polarisation, it reflects 63% across c and 80% along c, a contrast of 17 points.", "Between 0.5 and 5 eV, a small sphere of it in water absorbs with its most prominent peak at 4.36 eV, where its cross-section for each volume is 72 μm² per μm³ and ε is −0.36 + 3.8i. The sphere's plasmon needs ε₁ near −3.5 and a small ε₂.", "From 0.94 eV to 1.24 eV, ε₁ is negative for one polarisation and positive for another, and that is the widest of several such stretches. But to count as hyperbolic it has to be larger in size than ε₂ in both, and no such range is 0.05 eV wide. Within that stretch it comes nearest at 1.07 eV, where ε is −8.5 + 47i across c and 7.6 + 47i along c."]}, "run_times": {"this_property": ["r²SCAN single point with independent-particle optics (10 atoms, 288 k-points, 187 bands, k·p interpolation between the k-points): 2.3 min on 4 vCPUs (AMD EPYC)."]}}